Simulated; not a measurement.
{"formula": "GeS2F12", "space_group": "Pnnm", "property": "spin–orbit splittings at the band edges", "method": {"name": "r²SCAN with spin–orbit coupling", "program": "dft", "known_error": "In our tests on 11 semiconductors with no atom heavier than tellurium, r²SCAN's split-off energies were typically 5% under the measured ones (in Carrier and Wei, arXiv:cond-mat/0403409), while its gaps are usually too narrow, and its spin splittings have had only one test against measurement (Sakano et al., arXiv:1205.3005)."}, "notes": ["The bands, and so the gap, were made self-consistent with spin–orbit coupling, with no atom moved.", "The crystal has an inversion, which with time reversal keeps every level twofold, so no band's spins are split.", "Coordinates of k are in the reciprocal axes of the conventional cell.", "The remaining notes are on the crystal's structure and ground state.", "In a crystal of molecules, the gap in r²SCAN+rVV10 was typically 35 to 45% narrower than by G₀W₀ in our tests."], "values": {"r²SCAN_gap_without_the_coupling_eV": 5.9, "r²SCAN_gap_with_the_coupling_eV": 5.88, "valence_top_at": "zone-boundary point k = (0.5, 0, 0.5)", "conduction_bottom_at": "zone-boundary point k = (0.5, 0, 0.5)", "valence_spin_splitting_meV": 0, "valence_spin_splitting_coefficient_α_eV_Å": 0, "conduction_spin_splitting_meV": 0, "conduction_spin_splitting_coefficient_α_eV_Å": 0}, "structure": {"cell": {"a": 7.355, "b": 9.301, "c": 6.091}, "sites": [["Ge", "2a", 0, 0, 0], ["S", "4g", 0.4173, 0.2609, 0], ["F", "4g", 0.1309, 0.1643, 0], ["F", "4g", 0.3883, 0.6757, 0], ["F", "8h", 0.0476, 0.6527, 0.3126], ["F", "8h", 0.1454, 0.9252, 0.2085]], "relaxed_in": "r²SCAN+rVV10", "starting_structure": "a calculated one from the Materials Project"}, "ground_state": {"method": "r²SCAN+rVV10", "program": "dft", "energy_above_hull_meV_per_atom": 0, "magnetic_order": "none"}, "notes_on_the_results": {"notes": ["Without the coupling, neither edge is a threefold level that lies clear of the other bands, so no split-off energy is given."]}, "run_times": {"this_property": ["r²SCAN single point (30 atoms, 24 k-points): 16 s on 4 vCPUs (Intel Xeon).", "r²SCAN single point (30 atoms, 96 k-points): 8 s on 16 vCPUs (AMD EPYC).", "r²SCAN single point with band energies, 2 runs (30 atoms, 24 k-points): 12 s (bands at 25 k-points) and 13 s (bands at 57 k-points) on 16 vCPUs (Intel Xeon).", "r²SCAN+SOC single point with band energies (30 atoms, 24 k-points, with a search for the band edges over many further k-points): 25 s on 16 vCPUs (Intel Xeon).", "Together these used 17 vCPU-minutes."]}}